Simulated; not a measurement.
{"formula": "C14H22Cu3O16S2", "space_group": "P-1", "property": "effective masses", "method": {"name": "r²SCAN+rVV10 without spin–orbit coupling or phonons, as the bare bands' conductivity masses, averaged over each edge's carriers at 300 K", "program": "The DFT code and BoltzTraP2 26.3.1", "known_error": "We have no test on magnets or on bands as narrow as its electrons' and holes', whose masses depend strongly on the functional, and whose real carriers often hop as small polarons."}, "notes": ["A carrier's mass is the harmonic mean over directions.", "The distance to the next band is the least at one k-point, among the states within 0.1 eV of the edge.", "The moments are held in their order, which a real crystal may have lost at 300 K. Another order, even of nearly the same energy, can halve or double a heavy mass.", "Values are capped at 50 mₑ. A heavier mass is only rough, and the interpolation's noise can make it far too light.", "The remaining notes are on the crystal's structure and ground state.", "r²SCAN binds monovalent Cu in oxides too weakly against divalent Cu and the metal, by about 0.1 eV for each Cu atom in our test against measurement. So it makes Cu₂O unstable against CuO and Cu, though the real one is stable.", "Without a U, the gap in r²SCAN+rVV10 of a compound with moments on an open d shell can be several times too narrow.", "r²SCAN+rVV10 can choose the wrong magnetic order, or give one to a crystal that really has none."], "caution": "Some of these results are doubtful; see the notes after them.", "values": {"electron_mass_mₑ": "over 50", "electron_masses_by_direction_mₑ": {"at 3° from a": "over 50", "at 4° from the normal to the ab plane": "over 50", "normal to the ac plane": "over 50"}, "electron_density_of_states_mass_mₑ": 16, "effective_density_of_conduction_states_at_300_K_per_cm3": 1.6e+21, "distance_to_the_next_conduction_band_of_its_spin_eV": 0.02, "hole_mass_mₑ": "over 50", "hole_masses_by_direction_mₑ": {"at 8° from a": "over 50", "at 16° from the normal to the ab plane": "over 50", "at 16° from b": "over 50"}, "hole_density_of_states_mass_mₑ": 16, "effective_density_of_valence_states_at_300_K_per_cm3": 1.7e+21, "distance_to_the_next_valence_band_of_its_spin_eV": 0.32}, "structure": {"cell": {"a": 5.564, "b": 8.831, "c": 11.971, "alpha": 86.23, "beta": 75.62, "gamma": 78.02}, "sites": [["Cu", "1a", 0, 0, 0], ["Cu", "2i", 0.4456, 0.0932, 0.1069], ["H", "2i", 0.0353, 0.9978, 0.3677], ["H", "2i", 0.0476, 0.3172, 0.1681], ["H", "2i", 0.0915, 0.2335, 0.5021], ["H", "2i", 0.1119, 0.2777, 0.7026], ["H", "2i", 0.1497, 0.8131, 0.6287], ["H", "2i", 0.2473, 0.6902, 0.9556], ["H", "2i", 0.299, 0.9664, 0.5647], ["H", "2i", 0.2839, 0.7037, 0.0804], ["H", "2i", 0.2895, 0.182, 0.9271], ["H", "2i", 0.2918, 0.384, 0.1617], ["H", "2i", 0.3292, 0.3623, 0.3396], ["C", "2i", 0.1512, 0.9358, 0.6356], ["C", "2i", 0.206, 0.954, 0.7503], ["C", "2i", 0.2079, 0.3107, 0.5171], ["C", "2i", 0.2205, 0.3339, 0.6302], ["C", "2i", 0.3406, 0.3846, 0.4255], ["C", "2i", 0.3686, 0.4313, 0.6495], ["C", "2i", 0.4917, 0.4876, 0.4426], ["O", "2i", 0.0168, 0.9786, 0.8359], ["O", "2i", 0.2128, 0.3582, 0.8655], ["O", "2i", 0.2266, 0.2886, 0.1712], ["O", "2i", 0.2618, 0.6236, 0.8174], ["O", "2i", 0.2697, 0.7616, 0.0092], ["O", "2i", 0.3104, 0.084, 0.9712], ["O", "2i", 0.3657, 0.5768, 0.1954], ["O", "2i", 0.4349, 0.9389, 0.7537], ["S", "2i", 0.3704, 0.4579, 0.7948]], "relaxed_in": "r²SCAN+rVV10", "starting_structure": "a measured one from the Crystallography Open Database"}, "ground_state": {"method": "r²SCAN+rVV10", "program": "dft", "energy_above_hull_meV_per_atom": 164, "magnetic_order": "antiferromagnetic"}, "notes_on_the_results": {"notes": ["Electrons: 66 mₑ at 3° from a, 1100 at 4° from the normal to the ab plane and 15000 normal to the ac plane, with a harmonic mean of 190. Their density-of-states mass, with all bands and valleys, is 15.9 mₑ. At the edge's own wavevector, the next band of its spin lies 0.05 eV higher. Among the states within 0.1 eV of the edge, that vertical distance falls to about 0.02 eV.", "Holes: 1800 mₑ at 8° from a, 7300 at 16° from the normal to the ab plane and 12000 at 16° from b, with a harmonic mean of 3900. Their density-of-states mass, with all bands and valleys, is 16.4 mₑ. At the edge's own wavevector, the next band of its spin lies 0.32 eV lower. Among the states within 0.1 eV of the edge, that vertical distance is no smaller.", "The gap of these bands, 1.47 eV, is well under HSE06's, 3.75, but HSE06 can overstate the gaps of such compounds, so either may be the nearer.", "The magnetic cell is twice as large as the crystal's primitive cell. That folds the bands, so the next band can be the same one, brought from another wavevector."]}, "run_times": {"this_property": ["r²SCAN+rVV10 single point with band energies, 7 runs (114 atoms, 48 k-points, spin-polarised): from 90 s (bands at 1 k-point) to 8.3 min (bands at 160 k-points) on 16 vCPUs (AMD EPYC), summing to 34 min.", "BoltzTraP2, band interpolation and Boltzmann transport (114 atoms, 10 bands, 31 irreducible k-points): 2 s on 4 vCPUs (Intel Xeon).", "Together these used 9.2 vCPU-hours."]}}